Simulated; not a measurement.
{"formula": "C20H28N6O6", "space_group": "P-1", "property": "band gap", "method": {"name": "HSE06, without phonons or spin–orbit coupling, but for the values that name the coupling", "program": "dft", "known_error": "In our tests on crystals of molecules or rare-gas atoms, HSE06's gap was 2 to 4.6 eV narrower than our G₀W₀'s and 3.8 narrower than one measured band gap, though 0.3 above one edge of absorption."}, "notes": ["Coordinates of k are in the reciprocal axes of the conventional cell."], "values": {"band_gap_eV": 4.11, "gap_type": "indirect", "valence_top_at": "zone-boundary point k = (0.5, 0, 0.5)", "conduction_bottom_at": "zone-boundary point k = (0, 0.5, 0.5)", "least_direct_gap_eV": 4.16, "least_direct_gap_at": "zone-boundary point k = (0, 0.5, 0.5)", "band_gap_with_spin_orbit_eV": 4.11}, "structure": {"cell": {"a": 4.909, "b": 5.15, "c": 20.157, "alpha": 88.41, "beta": 82.47, "gamma": 90.43}, "sites": [["C", "2i", 0.0036, 0.4692, 0.3337], ["C", "2i", 0.0791, 0.0094, 0.03], ["C", "2i", 0.0811, 0.7063, 0.4357], ["C", "2i", 0.1543, 0.4961, 0.387], ["C", "2i", 0.1661, 0.7458, 0.0554], ["C", "2i", 0.2631, 0.12, 0.2995], ["C", "2i", 0.3206, 0.7577, 0.1161], ["C", "2i", 0.3957, 0.5134, 0.8108], ["C", "2i", 0.4157, 0.1518, 0.3523], ["C", "2i", 0.4346, 0.4932, 0.1324], ["H", "2i", -0.0148, 0.6187, 0.0675], ["H", "2i", 0.0459, 0.8926, 0.9292], ["H", "2i", 0.1615, 0.4004, 0.6746], ["H", "2i", 0.1273, 0.7212, 0.7722], ["H", "2i", 0.1834, 0.8256, 0.1593], ["H", "2i", 0.2624, 0.1325, 0.0161], ["H", "2i", 0.2234, 0.902, 0.5106], ["H", "2i", 0.3112, -0.0337, 0.2642], ["H", "2i", 0.2667, 0.3516, 0.1454], ["H", "2i", 0.296, 0.651, 0.0148], ["H", "2i", 0.448, 0.6725, 0.4709], ["H", "2i", 0.4412, 0.5844, 0.9115], ["H", "2i", 0.417, 0.978, 0.6403], ["H", "2i", 0.4898, 0.8996, 0.1068], ["O", "2i", 0.1379, 0.1747, 0.5656], ["O", "2i", 0.2336, 0.7187, 0.8125], ["O", "2i", 0.4084, 0.3531, 0.7671], ["N", "2i", 0.0589, 0.2809, 0.2902], ["N", "2i", 0.2591, 0.7522, 0.4783], ["N", "2i", 0.3626, 0.3395, 0.396]], "relaxed_in": "r²SCAN+rVV10", "starting_structure": "a measured one from the Crystallography Open Database"}, "ground_state": {"method": "r²SCAN+rVV10", "program": "dft", "energy_above_hull_meV_per_atom": 157, "band_gap_eV": 2.87, "magnetic_order": "none"}, "notes_on_the_results": {"notes": ["Spin–orbit coupling doesn't change the gap in r²SCAN on this structure, and so is taken not to change HSE06's.", "The remaining notes are on the crystal's structure and ground state.", "Its volume ends 9% smaller than in the measured structure from which it began. The calculation leaves out thermal and zero-point expansion."]}, "run_times": {"this_property": ["HSE06 single point with band energies (60 atoms, 30 k-points, bands at 6 k-points): 68 s on 32 vCPUs (Intel Xeon).", "r²SCAN single point, 2 runs (60 atoms): 6 s (24 k-points) and 11 s (80 k-points) on 16 vCPUs (AMD EPYC).", "r²SCAN single point with band energies, 3 runs (60 atoms, 24 k-points): from 11 s (bands at 44 k-points) to 27 s (bands at 93 k-points) on 16 vCPUs, summing to 59 s.", "r²SCAN+SOC single point with band energies (60 atoms, 24 k-points, with a search for the band edges over many further k-points): 22 s on 16 vCPUs (AMD EPYC).", "Together these used 62 vCPU-minutes.", "Of these, the runs added for a study of the band edges with spin–orbit coupling (methods run: r²SCAN, r²SCAN+SOC) used 26 vCPU-minutes.", "A calculation may also rest on runs that weren't added for it."]}}